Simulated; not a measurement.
{"formula": "Ag5Bi2F12", "space_group": "C2/m", "property": "refractive index and optical absorption", "method": {"name": "r²SCAN by independent particles, moved to HSE06's gap, without excitons, local fields, phonons or spin–orbit coupling", "program": "dft", "known_error": "We have no test on magnets, and in our tests on 54 other crystals with direct gaps over 1.2 eV, it missed the refractive index measured below the gap by 3% on average."}, "notes": ["The onsets share the error of HSE06's gap. We have no test on such magnets, and in our tests on 44 magnetic insulators of 3d metals HSE06 missed the measured gap by 0.7 eV on average.", "Coordinates of k are in the reciprocal axes of the conventional cell.", "The remaining notes are on the crystal's structure and ground state.", "r²SCAN can choose the wrong magnetic order, or give one to a crystal that really has none."], "caution": "Some of these results are doubtful; see the notes after them.", "structure": {"cell": {"a": 7.981, "b": 7.58, "c": 9.079, "beta": 95.97}, "sites": [["Ag", "2a", 0, 0, 0], ["Ag", "4i", 0.3126, 0, 0.1668], ["Ag", "4i", 0.3135, 0, 0.8475], ["Bi", "4h", 0, 0.2416, 0.5], ["F", "4i", -0.0847, 0, 0.3635], ["F", "4i", 0.4566, 0, 0.6419], ["F", "8j", 0.1052, 0.2209, -0.1067], ["F", "8j", 0.2692, 0.3125, 0.6388]], "relaxed_in": "r²SCAN", "starting_structure": "a calculated one from the Alexandria database"}, "values": {"refractive_index_at_long_wavelengths": 2.25, "electronic_permittivity": 5.15, "refractive_index_at_589_nm": 1.24, "refractive_index_at_589_nm_by_polarisation": {"along b": 0.64, "at 31° from a": 1.16, "at 37° from c": 1.91}, "birefringence_at_long_wavelengths": 0.666, "birefringence_at_589_nm": 1.269, "abbe_number": null, "onset_of_direct_absorption_at_1_per_μm_eV": 1.42, "onset_above_band_gap_eV": 0.04, "onset_of_direct_absorption_at_10_per_μm_eV": 1.5, "direct_absorption_at_589_nm_per_μm": 13, "efficiency_of_an_ideal_solar_cell_0.5_μm_thick_by_direct_absorption_percent": 31.8}, "ground_state": {"method": "r²SCAN", "program": "dft", "energy_above_hull_meV_per_atom": 78, "magnetic_order": "ferromagnetic", "kind_of_order_is_decided_in_this_method": false}, "notes_on_the_results": {"notes": ["Every transition is moved up by 0.82 eV, which makes the least direct gap 1.42 eV, as in HSE06. The band gap in HSE06 is 1.38 eV, and without a phonon or the flip of a spin nothing is absorbed between the two.", "The transition across r²SCAN's least direct gap, at a point near k = (0, 0.11, 0), is weak: its Kane energy 2|p|²/m is 0.08 eV, as a mean over polarisations. No transition at that point up to 3.0 eV higher has a mean Kane energy of 1 eV. But absorption is strong just above that gap, so the transition across the least direct gap doesn't describe the edge.", "The polarisations' onsets lie close together: their spread, from where one reaches 1 per μm to where all do, is 0.02 eV.", "Up to 8 eV, the mean ε₂, smoothed by 0.1 eV, has peaks of 9.0 at 1.7 eV, 0.93 at 3.0 eV, 2.0 at 5.4 eV and 3.3 at 7.5 eV.", "Light of 589 nm lies above the direct gap, so the index there is the real part of a complex one, which we haven't tested and which can change fast with the wavelength. The mean index rises by 0.3927 from 656 to 486 nm, for an Abbe number of 0.6, which doesn't count, since the crystal absorbs at or near those wavelengths.", "The mean indices, the absorption, its onsets and the efficiency are from n and k averaged over the three principal polarisations, whose permittivities are the eigenvalues of the complex tensor. The electronic permittivity is the mean of those eigenvalues in the static limit, and so needn't be the mean index squared. At 589 nm the three polarisations have indices of 0.64, 1.17 and 1.91, and coefficients 4πk/λ of 32, 6.8 and 1.1 per μm. Where the polarisations differ much, a real film or powder can be far from their mean, depending on its grains' size and orientation. Strong transitions at lower photon energies push at least one polarisation's ε₁ near or below zero there. Local fields and those transitions' lifetimes would move and weaken that resonance, so the values at this wavelength are only rough.", "Sunlight (AM1.5G) offers 33.7 mA/cm² above the band gap of 1.38 eV, of which a film 500 nm thick on a mirror, with no reflection at its front, absorbs 32.0. With only the radiative loss of a perfect absorber with that gap, a film's efficiency would be 31.8%. That is as uncertain as the absorption near the edge.", "The shift exceeds the gap that it corrects, so the strength of the absorption near the edge is uncertain. Where that absorption is strong, the index is uncertain too, even at long wavelengths. In a magnet one shift for all transitions is crude, and those within an ion's own shell, which colour many such crystals, are missing. If p, d or f levels of Bi form a band edge, spin–orbit coupling mixes them, which can brighten a weak or forbidden transition, though not one that parity forbids.", "The remaining notes are on the crystal's structure and ground state.", "The crystal's relaxation moved far from the starting structure.", "The magnetic order is undecided, since the lowest states are too close to rank with confidence.", "The gap depends on the order: in r²SCAN and on the same k-points, another state, with opposed spins and no net moment, has a gap that is 0.06 eV wider.", "Without a U, the gap in r²SCAN of a compound with moments on an open d shell can be several times too narrow."]}, "run_times": {"this_property": ["HSE06 single point with band energies (19 atoms, 30 k-points, bands at 9 k-points, spin-polarised): 55 s on 16 vCPUs (AMD EPYC).", "r²SCAN single point with independent-particle optics (19 atoms, 144 k-points, 164 bands, k·p interpolation between the k-points, spin-polarised): 78 s on 16 vCPUs (AMD EPYC).", "r²SCAN single point with independent-particle optics (19 atoms, 144 k-points, 1 k-point for the optics, 25 empty bands, spin-polarised): 46 s on 16 vCPUs (AMD EPYC).", "Together these used 48 vCPU-minutes."]}}